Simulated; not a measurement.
{"series": "β-Hydride elimination from NEtMe in Zn(NEtMe)Z, in the gas", "what_changes": "the ligand Z, which stays", "about": "These values are gathered from the members' own records, and the series may have further members that aren't given here. A pair of members is compared in the methods that have both. The methods disagree on it if two put it in opposite orders, each by more than any stated margin, and it's otherwise too close to tell if one is within that margin. Signs are counted likewise. A percentage is null where the mean size is within the margin. Agreement between methods doesn't show that they're right.", "quantities": [{"quantity": "the reaction's enthalpy at 298 K, in kJ/mol", "methods_and_checks": ["Single points, in Gaussian bases, on PBE0-D3(BJ) structures, with shared vibrational and spin–orbit terms. CCSD(T) is in a triple-zeta basis, with MP2's correction to quadruple zeta. A member may never have been made. The check that follows covers only the members that are marked as within it. On 16 measured enthalpies of reductive elimination (of H2, CH4, SiH4 or a halogen, mostly from groups 13 and 14), ωB97M-V is off by a mean of 11 kJ/mol (3.7%), and passes the marks that were set beforehand."], "members": [{"member": "ZnH(NEtMe) (Z = H)", "ωB97M-V": 88.8, "PBE0-D3(BJ)": 99.5, "r²SCAN-D4": 96.7, "ωB97M(2)": 97.1, "CCSD(T)": 103.4}, {"member": "ZnMe(NEtMe) (Z = Me)", "ωB97M-V": 85.5, "PBE0-D3(BJ)": 95.9, "r²SCAN-D4": 91.9, "ωB97M(2)": 93.3, "CCSD(T)": 98.0}, {"member": "ZnCl(NEtMe) (Z = Cl)", "ωB97M-V": 71.9, "PBE0-D3(BJ)": 82.9, "r²SCAN-D4": 76.8, "ωB97M(2)": 80.2, "CCSD(T)": 87.4}, {"member": "Zn(NEtMe)2 (Z = NEtMe, ethylmethylamido)", "ωB97M-V": 77.6, "PBE0-D3(BJ)": 87.6, "r²SCAN-D4": 81.7, "ωB97M(2)": 83.9, "CCSD(T)": 90.0}], "agreement": {"margin": 4.0, "all methods": {"on_each_member's_sign": {"agree": 4, "disagree": 0}, "on_each_pair's_order": {"agree": 4, "disagree": 0, "too_close_to_tell": 2}}, "PBE0-D3(BJ) against ωB97M-V": {"on_each_member's_sign": {"agree": 4, "disagree": 0}, "on_each_pair's_order": {"agree": 5, "disagree": 0, "too_close_to_tell": 1}, "mean_difference": 10.5, "mean_absolute_difference_as_percent_of_the_mean_size": 13.0, "mean_absolute_difference_in_changes_between_members_as_percent_of_their_mean_size": 5.6}, "r²SCAN-D4 against ωB97M-V": {"on_each_member's_sign": {"agree": 4, "disagree": 0}, "on_each_pair's_order": {"agree": 5, "disagree": 0, "too_close_to_tell": 1}, "mean_difference": 5.83, "mean_absolute_difference_as_percent_of_the_mean_size": 7.2, "mean_absolute_difference_in_changes_between_members_as_percent_of_their_mean_size": 22.0}, "ωB97M(2) against ωB97M-V": {"on_each_member's_sign": {"agree": 4, "disagree": 0}, "on_each_pair's_order": {"agree": 4, "disagree": 0, "too_close_to_tell": 2}, "mean_difference": 7.68, "mean_absolute_difference_as_percent_of_the_mean_size": 9.5, "mean_absolute_difference_in_changes_between_members_as_percent_of_their_mean_size": 11.1}, "CCSD(T) against ωB97M-V": {"on_each_member's_sign": {"agree": 4, "disagree": 0}, "on_each_pair's_order": {"agree": 4, "disagree": 0, "too_close_to_tell": 2}, "mean_difference": 13.8, "mean_absolute_difference_as_percent_of_the_mean_size": 17.0, "mean_absolute_difference_in_changes_between_members_as_percent_of_their_mean_size": 19.5}}}, {"quantity": "the saddle point's enthalpy over the separate reactants at 298 K, in kJ/mol", "methods_and_checks": ["Single points, in Gaussian bases, on PBE0-D3(BJ) structures, with shared vibrational and spin–orbit terms. CCSD(T) is in a triple-zeta basis, with MP2's correction to quadruple zeta. A member may never have been made. The check that follows covers only the members that are marked as within it. A check on 9 measured activation energies (of β-hydride elimination from alkyls of B, Al and Ga, and of the decay of SiH4, Si2H6 and GeH4) missed its marks, as only 5 gave a saddle in PBE0. With ωB97M-V added for such saddles, 9 of the same cases give one, and ωB97M-V is off by a mean of 10 kJ/mol (6.3%), and most on Si2H6, whose saddle lies under its products. Its changes between like molecules are 83% off, and too few are clear for a verdict."], "members": [{"member": "ZnH(NEtMe) (Z = H)", "ωB97M-V": 163.9, "PBE0-D3(BJ)": 160.9, "r²SCAN-D4": 148.9, "ωB97M(2)": 166.5, "CCSD(T)": 160.0}, {"member": "ZnMe(NEtMe) (Z = Me)", "ωB97M-V": 167.9, "PBE0-D3(BJ)": 164.4, "r²SCAN-D4": 152.7, "ωB97M(2)": 170.1, "CCSD(T)": 164.3}, {"member": "ZnCl(NEtMe) (Z = Cl)", "ωB97M-V": 173.2, "PBE0-D3(BJ)": 170.3, "r²SCAN-D4": 160.4, "ωB97M(2)": 175.7, "CCSD(T)": 168.3}, {"member": "Zn(NEtMe)2 (Z = NEtMe, ethylmethylamido)", "ωB97M-V": 169.3, "PBE0-D3(BJ)": 167.1, "r²SCAN-D4": 156.1, "ωB97M(2)": 171.6, "CCSD(T)": 166.9}], "agreement": {"margin": 4.0, "all methods": {"on_each_member's_sign": {"agree": 4, "disagree": 0}, "on_each_pair's_order": {"agree": 2, "disagree": 0, "too_close_to_tell": 4}}, "PBE0-D3(BJ) against ωB97M-V": {"on_each_member's_sign": {"agree": 4, "disagree": 0}, "on_each_pair's_order": {"agree": 3, "disagree": 0, "too_close_to_tell": 3}, "mean_difference": -2.9, "mean_absolute_difference_as_percent_of_the_mean_size": 1.7, "mean_absolute_difference_in_changes_between_members_as_percent_of_their_mean_size": 13.7}, "r²SCAN-D4 against ωB97M-V": {"on_each_member's_sign": {"agree": 4, "disagree": 0}, "on_each_pair's_order": {"agree": 3, "disagree": 0, "too_close_to_tell": 3}, "mean_difference": -14.1, "mean_absolute_difference_as_percent_of_the_mean_size": 8.3, "mean_absolute_difference_in_changes_between_members_as_percent_of_their_mean_size": 30.7}, "ωB97M(2) against ωB97M-V": {"on_each_member's_sign": {"agree": 4, "disagree": 0}, "on_each_pair's_order": {"agree": 3, "disagree": 0, "too_close_to_tell": 3}, "mean_difference": 2.4, "mean_absolute_difference_as_percent_of_the_mean_size": 1.4, "mean_absolute_difference_in_changes_between_members_as_percent_of_their_mean_size": 4.8}, "CCSD(T) against ωB97M-V": {"on_each_member's_sign": {"agree": 4, "disagree": 0}, "on_each_pair's_order": {"agree": 2, "disagree": 0, "too_close_to_tell": 4}, "mean_difference": -3.7, "mean_absolute_difference_as_percent_of_the_mean_size": 2.2, "mean_absolute_difference_in_changes_between_members_as_percent_of_their_mean_size": 26.6}}}]}